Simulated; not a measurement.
{"formula": "LaPt", "space_group": "Cmcm", "property": "relaxed structure and ground state", "method": {"name": "revPBE+D3", "program": "dft", "in_general": "The crystal is relaxed with density functional theory in a plane-wave PAW code, using revPBE+D3, with spin. That is revPBE, a GGA functional, with the D3(BJ) correction for dispersion forces. DFT starts from a learned potential's guess (PET-MAD or PET-OMat) where that lies near the starting structure, and from the starting structure too where the guess goes far. A few collinear magnetic orders are tried wherever a moment survives, and the relaxation keeps the starting symmetry unless such an order lowers it. All this is at 0 K, for perfectly ordered crystals, without zero-point energy, spin–orbit coupling or a Hubbard U."}, "values": {"volume_Å3_per_atom": 24.18, "density_g_per_cm3": 11.47, "formation_energy_eV_per_atom": -1.045, "band_gap_eV": 0.0, "magnetic_order": "none"}, "structure": {"cell": {"a": 3.906, "b": 10.965, "c": 4.515}, "sites": [["La", "4c", 0, 0.1364, 0.25], ["Pt", "4c", 0, 0.4076, 0.25]], "relaxed_in": "revPBE+D3", "starting_structure": "a calculated one from the Materials Project", "before_relaxation": {"space_group": "Cmcm", "cell": {"a": 3.985, "b": 11.166, "c": 4.546}, "sites": [["La", "4c", 0, 0.1356, 0.25], ["Pt", "4c", 0, 0.4088, 0.25]]}}, "notes_on_the_results": {"notes": ["Relaxed LaPt: space group Cmcm, 4 atoms in the primitive cell, 24.18 Å³ per atom, 11.47 g/cm³", "Neighbours: La has 7 Pt (1 at 2.97, 4 at 3.02 and 2 at 3.18 Å) and 8 La (2 at 3.75, 4 at 3.89 and 2 at 3.91 Å). Pt has 7 La (1 at 2.97, 4 at 3.02 and 2 at 3.18 Å) and 2 Pt at 3.03 Å.", "Formation energy: −1.045 eV per atom, from double hcp La (space group P6_3/mmc) and fcc Pt (space group Fm-3m).", "Magnetism: no moments. No lower state came from starting with parallel or opposed spins.", "Band gap (revPBE+D3): none, so it is a metal. The density of states at the Fermi level, averaged over about 0.1 eV, is 0.72 per eV per atom."]}, "run_times": {"this_calculation": ["revPBE+D3 single point, 11 runs: from 4 s (4 atoms, 320 k-points, light settings) to 16 s (8 atoms, 192 k-points, spin-polarised, light settings) on 4 vCPUs (AMD EPYC), summing to 81 s.", "revPBE+D3 relaxation (4 atoms, 420 k-points, 5 steps): 8 s on 4 vCPUs (AMD EPYC).", "revPBE+D3 relaxation (4 atoms, 2,160 k-points, 5 steps): 8 s on 16 vCPUs (AMD EPYC).", "revPBE+D3 single point with band energies (4 atoms, 480 k-points, bands at 358 k-points): 9 s on 4 vCPUs (AMD EPYC).", "s-dftd3, D3 dispersion energies at several volumes (4 atoms): 1 s on 4 vCPUs (Intel Xeon).", "Together these used 8.7 vCPU-minutes."]}}